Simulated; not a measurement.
{"formula": "C16H12CoN2O4", "space_group": "Cc", "property": "Bader charges", "method": {"name": "r²SCAN+rVV10, with Bader's analysis of the density", "program": "our DFT code", "known_error": "In our tests on over 100 crystals, our DFT code's and VASP's mean charges of an element differed by 0.01 e in the median, and by about 0.3 e at most, in perchlorates, where our DFT code's match a calculation with all the electrons."}, "notes": ["Sites are numbered by element in the order of the structure's list, and are given only where an element's atoms differ by 0.05 e or more.", "A Bader charge is not an oxidation state: in a salt it's usually smaller, and in an alloy it also counts how the atoms share the space.", "Our own script averages the atoms' charges, and gives any maximum of the density on a bond between two like atoms of a non-metal or metalloid to those atoms.", "The remaining notes are on the crystal's structure and ground state.", "Without a U, the gap in r²SCAN+rVV10 of a compound with moments on an open d shell can be several times too narrow.", "r²SCAN+rVV10 can choose the wrong magnetic order, or give one to a crystal that really has none."], "caution": "The crystal's structure or ground state is in some doubt; see the notes after the results.", "values": {"mean_charges_e": {"N": -1.35, "H": 0.1, "Co": 1.34, "C": 0.32, "O": -1.25}, "charges_of_unlike_sites_e": {"H1": 0.06, "H2": 0.11, "H3": 0.15, "H4": 0.1, "H5": 0.14, "H6": 0.1, "H7": 0.1, "H8": 0.08, "H9": 0.09, "H10": 0.09, "H11": 0.07, "H12": 0.09, "C1": -0.04, "C2": -0.04, "C3": -0.02, "C4": -0.01, "C5": 1.67, "C6": 0.52, "C7": -0.02, "C8": 0.49, "C9": -0.03, "C10": 0.48, "C11": 0.0, "C12": -0.01, "C13": -0.03, "C14": 1.7, "C15": -0.03, "C16": 0.53}, "mean_basin_volumes_Å3": {"N": 12.8, "H": 6.2, "Co": 10.7, "C": 10.3, "O": 16.8}}, "structure": {"cell": {"a": 9.818, "b": 22.293, "c": 8.709, "beta": 129.34}, "sites": [["N", "4a", 0.0053, 0.0535, -0.0133], ["N", "4a", 0.1777, 0.3644, 0.2995], ["H", "4a", 0.0232, 0.473, 0.219], ["H", "4a", 0.1038, 0.2874, 0.8015], ["H", "4a", 0.0841, 0.3009, 0.0786], ["H", "4a", 0.1145, 0.088, 0.6558], ["H", "4a", 0.119, 0.1315, 0.148], ["H", "4a", 0.1585, 0.3579, 0.6715], ["H", "4a", 0.2547, 0.4232, 0.5258], ["H", "4a", 0.3322, 0.0797, 0.4698], ["H", "4a", 0.3373, 0.0918, 0.0136], ["H", "4a", 0.4081, 0.4717, 0.8477], ["H", "4a", 0.4528, 0.2966, 0.9469], ["H", "4a", 0.4808, 0.2688, 0.703], ["Co", "4a", 0.3198, 0.4027, 0.2336], ["C", "4a", 0.0156, 0.244, 0.5337], ["C", "4a", 0.0436, 0.2484, 0.7054], ["C", "4a", 0.041, 0.2732, 0.2805], ["C", "4a", 0.0651, 0.2874, 0.453], ["C", "4a", 0.0955, 0.4429, 0.882], ["C", "4a", 0.0985, 0.3121, 0.2091], ["C", "4a", 0.1223, 0.0394, 0.6609], ["C", "4a", 0.1232, 0.0829, 0.1592], ["C", "4a", 0.1412, 0.3433, 0.5413], ["C", "4a", 0.1955, 0.3797, 0.4613], ["C", "4a", 0.244, -0.0095, 0.3409], ["C", "4a", 0.2416, 0.0534, 0.3365], ["C", "4a", 0.361, 0.0438, 0.0228], ["C", "4a", 0.4887, 0.3003, 0.2716], ["C", "4a", 0.4912, 0.0203, 0.2004], ["C", "4a", 0.5059, 0.5067, 0.4894], ["O", "4a", 0.0672, 0.3884, 0.8803], ["O", "4a", 0.2174, 0.4705, 0.045], ["O", "4a", 0.422, 0.3475, 0.1603], ["O", "4a", 0.5057, 0.2944, 0.4248]], "relaxed_in": "r²SCAN+rVV10", "starting_structure": "a measured one from the Crystallography Open Database"}, "ground_state": {"method": "r²SCAN+rVV10", "program": "our DFT code", "energy_above_hull_meV_per_atom": 224, "magnetic_order": "ferromagnetic", "kind_of_order_is_decided_in_this_method": false}, "notes_on_the_results": {"notes": ["The basins leave out 7% of the cell, where the density is under 0.001 electrons per bohr³.", "The remaining notes are on the crystal's structure and ground state.", "The crystal's relaxation moved far from the starting structure.", "Its volume ends 7% smaller and its cell's a ends 16% shorter than in the measured structure from which it began.", "The magnetic order is undecided, since the lowest states are too close to rank with confidence.", "The gap depends on the order: in r²SCAN+rVV10 and on the same k-points, another state, with opposed spins and no net moment, has a gap that is 0.17 eV wider."]}, "run_times": {"this_property": ["Our DFT code, r²SCAN+rVV10 single point with Bader charges (70 atoms, 60 k-points, spin-polarised): 4.1 min on 16 vCPUs (AMD EPYC)."]}}